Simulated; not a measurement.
{"formula": "LaAsTe", "space_group": "Pnma", "property": "Seebeck coefficient against doping and temperature", "of": {"carriers": "holes"}, "method": {"name": "Boltzmann equation at a constant relaxation time, on r²SCAN's bands with spin–orbit coupling and without rVV10", "program": "The DFT code and BoltzTraP2 26.3.1", "known_error": "In our tests on 18 doped crystals with gaps under 1 eV in r²SCAN, it missed 76 measured coefficients by 24 μV/K in the median, and nine in ten by under 100. Our checks add no k-points between the lines that a note describes, so a value can occasionally be off by several times what they show, above all where many bands cross near an edge, as in a supercell."}, "notes": ["The undoped values hang on the gap, and the coefficient above all on the assumption that electrons and holes have the same relaxation time.", "Each mass is that of one parabolic band with as many holes and the same conductivity or Seebeck coefficient. Those are of the holes alone, and count the undoped crystal's own among them.", "The values without an axis are for grains of all orientations side by side.", "While one sign of carrier conducts, the coefficient depends on how the relaxation time changes with energy, and not on its length. The second set of values has scattering in proportion to the density of states, which in doped crystals missed measurements by more, nearly always falling short, and sometimes had the wrong sign.", "The highest power factor is sought among the dopings of 10¹⁷ to 10²¹ per cm³ that give the coefficient the carriers' own sign, and leave the Fermi level within 0.5 eV of the gap.", "Doping only moves the Fermi level in the static crystal's bands, which is crude at 10²¹ per cm³. Phonon drag and polarons are left out, and whether the crystal can be so doped or so heated isn't calculated."], "caution": "Some of these results are doubtful; see the notes after them.", "values": {"net_doping_per_cm3": [1e+18, 1e+19, 1e+20, 1e+21], "seebeck_coefficient_microvolt_per_K": {"300 K": [417, 302, 124, 28], "600 K": [8, 194, 193, 52], "900 K": [0, 44, 196, 72]}, "seebeck_coefficient_with_scattering_by_density_of_states_microvolt_per_K": {"300 K": [173, 241, 84, 38], "600 K": [-149, -35, 134, 46], "900 K": [-88, -72, 90, 54]}, "seebeck_coefficient_by_axis_microvolt_per_K": {"a": {"300 K": [425, 286, 107, -1], "600 K": [62, 211, 162, 12], "900 K": [52, 86, 169, 29]}, "b": {"300 K": [430, 312, 133, 34], "600 K": [5, 204, 208, 63], "900 K": [-17, 32, 210, 87]}, "c": {"300 K": [334, 334, 146, 34], "600 K": [-88, 120, 224, 54], "900 K": [-33, 9, 206, 71]}}, "conductivity_over_relaxation_time_1e18_per_ohm_m_s": {"300 K": [0.081, 0.71, 6.6, 35], "600 K": [0.78, 0.94, 5.5, 34], "900 K": [2.6, 2.6, 5.2, 32]}, "conductivity_over_relaxation_time_by_axis_1e18_per_ohm_m_s": {"a": {"300 K": [0.11, 1.0, 8.3, 20], "600 K": [0.8, 1.1, 6.1, 20], "900 K": [2.2, 2.3, 4.9, 19]}, "b": {"300 K": [0.1, 0.93, 9.1, 62], "600 K": [1.1, 1.3, 8.1, 62], "900 K": [4.1, 4.1, 8.2, 60]}, "c": {"300 K": [0.025, 0.2, 2.2, 22], "600 K": [0.43, 0.42, 2.2, 20], "900 K": [1.4, 1.4, 2.4, 18]}}, "undoped_seebeck_coefficient_microvolt_per_K": {"300 K": -63, "600 K": -19, "900 K": -5}, "undoped_seebeck_coefficient_with_scattering_by_density_of_states_microvolt_per_K": {"300 K": -313, "600 K": -156, "900 K": -90}, "undoped_seebeck_coefficient_by_axis_microvolt_per_K": {"a": {"300 K": 32, "600 K": 38, "900 K": 48}, "b": {"300 K": -53, "600 K": -23, "900 K": -23}, "c": {"300 K": -274, "600 K": -109, "900 K": -38}}, "undoped_conductivity_over_relaxation_time_1e18_per_ohm_m_s": {"300 K": 0.042, "600 K": 0.79, "900 K": 2.6}, "undoped_conductivity_over_relaxation_time_by_axis_1e18_per_ohm_m_s": {"a": {"300 K": 0.049, "600 K": 0.8, "900 K": 2.2}, "b": {"300 K": 0.053, "600 K": 1.1, "900 K": 4.1}, "c": {"300 K": 0.025, "600 K": 0.45, "900 K": 1.4}}, "undoped_carriers_of_each_sign_per_cm3": {"300 K": 2.2e+17, "600 K": 5.6e+18, "900 K": 2.4e+19}, "fermi_level_below_the_valence_band_top_eV": {"300 K": [-0.08, -0.02, 0.06, 0.27], "600 K": [-0.13, -0.1, 0.03, 0.27], "900 K": [-0.15, -0.13, -0.02, 0.26]}, "conductivity_mass_in_electron_masses": {"300 K": [0.39, 0.4, 0.43, 0.81], "600 K": [0.48, 0.49, 0.52, 0.83], "900 K": [0.59, 0.59, 0.61, 0.88]}, "seebeck_mass_in_electron_masses": {"300 K": [1.0, 1.0, 1.0, 0.92], "600 K": [1.0, 1.0, 1.0, 0.87], "900 K": [0.99, 0.99, 0.98, 0.83]}, "highest_power_factor_over_relaxation_time_1e10_W_per_m_K2_s": {"300 K": 11, "600 K": 21, "900 K": 29}, "doping_at_that_power_factor_per_cm3": {"300 K": 6e+19, "600 K": 2e+20, "900 K": 3e+20}, "seebeck_coefficient_at_that_power_factor_microvolt_per_K": {"300 K": 157, "600 K": 161, "900 K": 152}, "gap_of_these_bands_eV": 0.2}, "structure": {"cell": {"a": 7.902, "b": 4.179, "c": 10.343}, "sites": [["La", "4c", 0.2233, 0.25, 0.1559], ["As", "4c", 0.0879, 0.25, 0.4615], ["Te", "4c", 0.0919, 0.25, 0.8491]], "relaxed_in": "r²SCAN+rVV10", "starting_structure": "a measured one from the Crystallography Open Database"}, "ground_state": {"method": "r²SCAN+rVV10", "program": "dft", "energy_above_hull_meV_per_atom": 0, "magnetic_order": "none"}, "notes_on_the_results": {"notes": ["The undoped crystal's own electrons and holes change the coefficient by 10 μV/K or more up to 10¹⁸ per cm³ at 300 K, up to 10¹⁹ at 600 K and up to 10²⁰ at 900 K, and the second set's often at heavier doping and lower temperature too. Those values hang on the gap, and on giving electrons and holes the same relaxation time. r²SCAN usually makes a gap too narrow. HSE06 gives these bands a gap of 0.39 eV.", "The bands have a gap of 0.20 eV, against a gap of 0.24 eV without spin–orbit coupling. r²SCAN puts empty f bands too low and filled ones too high, so these results would be unreliable if the narrow f bands of La lay near a band edge, which this calculation doesn't tell.", "Within 0.3 eV of their top, the valence bands have maxima at a point near k = (0.33, 0, 0) (2 valleys) and at the zone-boundary point k = (0.5, 0, 0.5) (one valley, 0.04 eV lower). Here k is in the reciprocal axes of the conventional cell. Valleys with a barrier of under 15 meV between them count as one. Where two bands cross, the interpolation can make the crossing look like a valley.", "The sums count the calculated bands' states within 1.2 eV of the band edges, with BoltzTraP2's limit on the Fermi function's argument (fd._FD_XMAX) set to 60. For the second set, our script finds the mean squared velocity at each energy in bins of 0.005 meV, on up to eight randomly shifted k-meshes.", "BoltzTraP2 interpolated the bands from 421 k-points that symmetry leaves distinct, and misses further points near the edges by about 2 meV. The crystal's lattice planes lie up to 10.3 Å apart, so each k-point near a band edge was put on a line of 12 across the zone, at right angles to those planes. As a check, the sums were repeated with lines of half as many, and with a Fourier series that is smoother from one line to the next, and on a coarser mesh of the interpolated bands, each time with other random shifts. That changes the given tables of Seebeck coefficients and conductivities by 5% or less, with a coefficient's size taken as at least 86 μV/K and at most 500.", "The remaining notes are on the crystal's structure and ground state.", "In r²SCAN+rVV10, a gap as narrow as this crystal's is often half the real one, or less."]}, "run_times": {"this_property": ["r²SCAN single point, 2 runs (12 atoms): 9 s (36 k-points) and 25 s (120 k-points) on 4 vCPUs (AMD EPYC).", "r²SCAN single point with band energies (12 atoms, 72 k-points, bands at 75 k-points): 13 s on 16 vCPUs (AMD EPYC).", "r²SCAN single point with band energies, 2 runs (12 atoms, 72 k-points, bands at 11 k-points): 17 to 18 s each on 4 vCPUs (AMD EPYC).", "r²SCAN+SOC single point with band energies, 4 runs (12 atoms, 60 k-points): from 26 s (bands at 36 k-points) to 86 s (bands at 159 k-points) on 16 vCPUs (AMD EPYC), summing to 3.2 min.", "r²SCAN+SOC single point with band energies (12 atoms, 60 k-points, bands at 144 k-points): 3.3 min on 16 vCPUs (Intel Xeon).", "BoltzTraP2, band interpolation and Boltzmann transport, 4 runs (12 atoms, 10 bands): from 18 s to 39 s (both of those: 421 irreducible k-points) on 4 vCPUs (Intel Xeon), summing to 1.7 min.", "BoltzTraP2, band interpolation and search for valleys (12 atoms, 10 bands, 283 irreducible k-points): 8 s on 4 vCPUs (AMD EPYC).", "Together these used 2.0 vCPU-hours."]}}